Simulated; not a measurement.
{"formula": "Na3Bi2InS6", "space_group": "C2/m", "property": "Bader charges", "method": {"name": "r²SCAN, with Bader's analysis of the density", "program": "our DFT code", "known_error": "In our tests on over 100 crystals, our DFT code's and VASP's mean charges of an element differed by 0.01 e in the median, and by about 0.3 e at most, in perchlorates, where our DFT code's match a calculation with all the electrons."}, "notes": ["A Bader charge is not an oxidation state: in a salt it's usually smaller, and in an alloy it also counts how the atoms share the space.", "Our own script averages the atoms' charges, and gives any maximum of the density on a bond between two like atoms of a non-metal or metalloid to those atoms.", "The values leave out spin–orbit coupling.", "The remaining notes are on the crystal's structure and ground state.", "Without spin–orbit coupling, the gap in r²SCAN of a compound of Pb, Bi or Po can be far wider than the real one, as it is in PbTe and Bi₂Te₃.", "With spin–orbit coupling a gap in r²SCAN is usually too narrow, so it needn't be nearer the real one than the gap without."], "values": {"mean_charges_e": {"Na": 0.86, "Bi": 1.39, "In": 1.45, "S": -1.14}, "mean_basin_volumes_Å3": {"Na": 9.5, "Bi": 21.5, "In": 15.4, "S": 31.5}}, "structure": {"cell": {"a": 6.888, "b": 11.943, "c": 7.091, "beta": 108.96}, "sites": [["Na", "2a", 0, 0, 0], ["Na", "4g", 0, 0.3304, 0], ["Bi", "4h", 0, 0.1664, 0.5], ["In", "2d", 0, 0.5, 0.5], ["S", "4i", 0.2616, 0, 0.7301], ["S", "8j", 0.2359, 0.3419, 0.7325]], "relaxed_in": "r²SCAN", "starting_structure": "a calculated one from the Alexandria database"}, "ground_state": {"method": "r²SCAN", "program": "our DFT code", "energy_above_hull_meV_per_atom": 10, "magnetic_order": "none"}, "run_times": {"this_property": ["Our DFT code, r²SCAN single point with Bader charges (12 atoms, 160 k-points): 38 s on 4 vCPUs (Intel Xeon)."]}}